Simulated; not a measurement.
{"formula": "Cd2P3I", "space_group": "C2/c", "property": "Bader charges", "method": {"name": "r²SCAN, with Bader's analysis of the density", "program": "our DFT code", "known_error": "In our tests on over 100 crystals, our DFT code's and VASP's mean charges of an element differed by 0.01 e in the median, and by about 0.3 e at most, in perchlorates, where our DFT code's match a calculation with all the electrons."}, "notes": ["A Bader charge is not an oxidation state: in a salt it's usually smaller, and in an alloy it also counts how the atoms share the space.", "Our own script averages the atoms' charges, and gives any maximum of the density on a bond between two like atoms of a non-metal or metalloid to those atoms.", "The values leave out spin–orbit coupling.", "The remaining notes are on the crystal's structure and ground state.", "A measured crystal that otherwise matches it is reported with a distortion to a lower symmetry, which the calculated one lacks.", "The gap in r²SCAN is typically 20 to 30% too narrow, by our tests."], "structure": {"cell": {"a": 8.319, "b": 9.355, "c": 7.582, "beta": 99.58}, "sites": [["Cd", "8f", 0.2485, 0.1424, 0.2205], ["P", "4e", 0, 0.305, 0.25], ["P", "8f", 0.1106, 0.4545, 0.4612], ["I", "4e", 0, 0.8788, 0.25]], "relaxed_in": "r²SCAN", "starting_structure": "a calculated one from the Materials Project"}, "values": {"mean_charges_e": {"Cd": 0.72, "P": -0.3, "I": -0.54}, "mean_basin_volumes_Å3": {"Cd": 20.3, "P": 21.7, "I": 39.8}}, "ground_state": {"method": "r²SCAN", "program": "our DFT code", "energy_above_hull_meV_per_atom": 4, "magnetic_order": "none"}, "run_times": {"this_property": ["Our DFT code, r²SCAN single point with Bader charges (12 atoms, 147 k-points): 27 s on 4 vCPUs (AMD EPYC)."]}}